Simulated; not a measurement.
{"formula": "Hf5Sb9", "space_group": "P4/n", "property": "Mössbauer parameters", "of": {"nucleus": "121Sb"}, "method": {"name": "r²SCAN", "program": "dft", "known_error": "In our tests its isomer shifts missed 16 measured ones by 0.5 mm/s on average, and its quadrupole couplings missed 83 measured ones of various elements, three of them Sb's, by 10% in the median."}, "notes": ["The parameters are for atoms at rest. Velocities are for the γ ray of 37.13 keV. The coupling is eQVzz, for the ground level's tabulated quadrupole moment Q of −543 mb (Stone, IAEA, INDC(NDS)-0833, 2021). A site's number counts its element's sites in the structure's order.", "The isomer shift is against InSb, from the density at the nucleus by a straight line that is fitted to the measured shifts of 16 sites. In our tests that line put InSb itself at +0.47 mm/s, and not at zero. How well it ranks similar crystals hasn't been tested.", "Spin–orbit coupling is left out, which can move the gradients at and beside Hf and Sb. In our tests it moved some heavy elements' by next to nothing, and Bi's in Bi₂Se₃ by over half.", "Where the asymmetry is near 1, the signs and Vzz's axis say little."], "structure": {"origin_choice": 2, "cell": {"a": 8.816, "c": 8.701}, "sites": [["Hf", "2c", 0.25, 0.25, 0.244], ["Hf", "8g", 0.0429, 0.6447, 0.2337], ["Sb", "2c", 0.25, 0.25, 0.8913], ["Sb", "8g", 0.0203, 0.169, 0.4977], ["Sb", "8g", 0.0537, 0.6531, 0.8813]], "relaxed_in": "r²SCAN", "starting_structure": "a calculated one from the Materials Project"}, "values": {"sites": {"Sb1": {"isomer_shift_mm_per_s": 0.83, "quadrupole_coupling_mm_per_s": -0.84, "Vzz_1e21_V_per_m2": 1.92, "asymmetry": 0, "Vzz_axis": "along c (towards a neighbouring Hf)"}, "Sb2": {"isomer_shift_mm_per_s": -0.4, "quadrupole_coupling_mm_per_s": 12.47, "Vzz_1e21_V_per_m2": -28.4, "asymmetry": 0.47, "Vzz_axis": "at 28° to its shortest bond (to Hf)"}, "Sb3": {"isomer_shift_mm_per_s": 0.62, "quadrupole_coupling_mm_per_s": 2.32, "Vzz_1e21_V_per_m2": -5.29, "asymmetry": 0.92, "Vzz_axis": "at right angles to c"}}, "mean_isomer_shift_mm_per_s": 0.19}, "ground_state": {"method": "r²SCAN", "program": "dft", "energy_above_hull_meV_per_atom": 0, "magnetic_order": "none"}, "notes_on_the_results": {"notes": ["By Löwdin's projections, Sb1's valence shell holds 1.57 s and 3.59 p electrons, of which the p orbital along the axis of Vzz holds 1.20 electrons, and the two across it 1.19 each on average; Sb2's valence shell holds 1.62 s and 3.40 p electrons, of which the p orbital along the axis of Vzz holds 1.31 electrons, and the two across it 1.04 each on average; Sb3's valence shell holds 1.58 s and 3.56 p electrons, of which the p orbital along the axis of Vzz holds 1.21 electrons, and the two across it 1.18 each on average. These counts move charge from anions to cations, so they compare only between sites with like neighbours, and to about 0.03 electron. In our tests such counts followed large changes of a gradient, but not always those of about 10%. In a few test crystals an s electron was worth about −19 mm/s of shift, and a p electron +1."]}, "run_times": {"this_property": ["r²SCAN single point with electric field gradients, 2 runs (28 atoms): 35 s (96 k-points) and 39 s (144 k-points) on 16 vCPUs (AMD EPYC).", "r²SCAN single point (28 atoms, 128 k-points): 44 s on 16 vCPUs (AMD EPYC).", "Together these used 31 vCPU-minutes."]}}